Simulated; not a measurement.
{"formula": "Ac3Cu2RhO9", "space_group": "C2/m", "property": "magnetic ground state among collinear orders", "method": {"name": "r²SCAN", "program": "dft", "known_error": "On insulators without a U in our tests, it told rightly whether a magnet has a net moment or is an antiferromagnet in 124 of 135, missed measured ordered moments by 0.4 μB on average, and gave an order to 9 of 22 that really have none."}, "notes": ["The moments are spins alone, and a site's is that within a sphere whose radius is about 0.4 of its atom's shortest bond. That holds only a third to three quarters of a 4d or 5d ion's spin.", "A label such as O1 counts that element's sites, in the structure's order.", "The values with spin–orbit coupling rest on a further run, with no atom moved and the spins started along c. All the others leave it out.", "r²SCAN binds monovalent Cu in oxides too weakly against divalent Cu and the metal, by about 0.1 eV for each Cu atom in our test against measurement. So it makes Cu₂O unstable against CuO and Cu, though the real one is stable.", "The magnetic orders were compared without spin–orbit coupling, which is strong on Rh, and can change which is lowest."], "caution": "Some of these results are doubtful; see the notes after them.", "values": {"magnetic_order": "antiferromagnetic", "kind_of_order_is_decided_in_this_method": true, "net_moment_μB_per_formula_unit": 0.0, "site_moments_μB": {"Cu": [0.63, -0.63], "Rh": [0.6, -0.6], "O1": [0.17, -0.17], "O4": [0.13, -0.13]}, "with_spin_orbit": {"sizes_of_spin_moments_μB": {"Cu": 0.62, "Rh": 0.59, "O": {"from": 0.0, "to": 0.17}}}, "without_it_on_the_same_k_points": {"sizes_of_spin_moments_μB": {"Cu": 0.63, "Rh": 0.6, "O": {"from": 0.0, "to": 0.17}}}, "list_of_orders": [{"order": "the ground state's order (spins opposed in 2/3 of the Cu–Cu pairs at 3.90 Å and 1/3 of the Cu–Rh pairs at 3.99 Å)", "energy_meV_per_magnetic_atom": -16.2}, {"order": "spins opposed in all of the Cu–Cu pairs at 3.90 Å and none of the Cu–Rh pairs at 3.99 Å", "energy_meV_per_magnetic_atom": -11.0}, {"order": "spins opposed in 2/3 of the Cu–Cu pairs at 3.90 Å and 2/3 of the Cu–Rh pairs at 3.99 Å", "energy_meV_per_magnetic_atom": -9.5}, {"order": "spins opposed in all of the Cu–Cu pairs at 3.90 Å and all of the Cu–Rh pairs at 3.99 Å", "energy_meV_per_magnetic_atom": -4.6}, {"order": "parallel spins (0.2 μB on Cu)", "energy_meV_per_magnetic_atom": 0}]}, "structure": {"cell": {"a": 9.769, "b": 5.536, "c": 6.93, "beta": 91.7}, "sites": [["Cu", "4i", 0.3349, 0, 0.6622], ["Rh", "2a", 0, 0, 0], ["Ac", "2c", 0, 0, 0.5], ["Ac", "4i", 0.3322, 0, 0.1768], ["O", "2d", 0, 0.5, 0.5], ["O", "4f", 0.25, 0.25, 0.5], ["O", "4i", 0.1777, 0, 0.854], ["O", "8j", 0.0667, 0.2496, 0.1807]], "relaxed_in": "r²SCAN", "starting_structure": "a calculated one from the Alexandria database"}, "ground_state": {"method": "r²SCAN", "program": "dft", "energy_above_hull_meV_per_atom": 22}, "notes_on_the_results": {"notes": ["By their coarse meshes of k-points, the list's energies can be several meV off.", "The crystal's relaxation began in space group P-3m1 with 15 atoms in the primitive cell, and didn't keep that symmetry.", "Spins are opposed in all of the Cu–Cu pairs at 3.91 Å and in none of the Cu–Rh pairs at 3.94 Å. The spins form (100) layers 1.7 Å apart, three up and three down. The pairs that O bridges at over 140° are Cu–O–Cu at 3.91 Å (180°) and 3.99 Å (180°), 2/3 opposed; and Cu–O–Rh at 3.94 Å (170°) and 4.08 Å (170°), 1/3 opposed.", "This is the lowest state found from 11 collinear starts. The list's distances and energies, per Cu or Rh atom, are from rougher runs with fewer k-points, on the structure relaxed from parallel spins. With the two compared states relaxed and with the full k-points, this state lies 38 meV per Cu or Rh atom below parallel spins. The list leaves out further states, from −4.4 up.", "This order ends lower than in the list, after a relaxation that strains the crystal by up to 2.2% and shifts atoms by up to 0.20 Å.", "The ground state's band edges weren't searched for again with spin–orbit coupling, so its gap with that may be too wide.", "Without a U, the gap in r²SCAN of a compound with moments on an open d shell can be several times too narrow."]}}